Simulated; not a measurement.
{"material": "Ti₃Pt₅ on ZnTe(001)", "family": "metallic compounds on III–V and II–VI semiconductors", "design": {"semiconductor": "ZnTe", "face": "(001)", "contact": "Ti3Pt5"}, "name": "Ti₃Pt₅ on ZnTe(001)", "semiconductor": "ZnTe", "semiconductor_face": "(001)", "contact": "Ti3Pt5", "contact_structure": "relaxed from COD 1522192", "contact_space_group": "Ibam", "spin": "none, so any magnetic order is left out", "terminating_element": null, "segregated_element": null, "method": "Periodic cells of alternating semiconductor and contact, each with two interfaces and its own orientation of the contact, which takes the strain. The learned potential PET-MAD chose each cell's endings and arrangement. Our DFT code then relaxed all but the semiconductor's middle in r²SCAN (PAW, 480 eV). A barrier joins r²SCAN's Fermi level to the bulk's HSE06 band edges through the electrostatic potential in that middle, with spin–orbit coupling in the valence edge. It and the interface energy are means of the cell's two interfaces. The interface energy is against the bulk semiconductor and the strained contact, whose strain energy is the learned potential's, at the chemical potentials given, which are in the middle of any range that is left free, and against the pure element for any added atoms. That with no reservoir has each cell at the potentials that favour it least, of those that the two crystals allow. A relaxation has settled once its forces are under 0.12 eV/Å and the next step promises under 0.03 eV, or once they are under 0.35 eV/Å and two steps have gained under 0.03 eV.", "check_against_measurements": {"summary": "This method failed its comparison with measurements on such contacts. Against 47 published barriers of cleanly laid contacts on III–V crystals, nearly all pure metals and two on an antimony-covered face, it was 0.30 eV off (root mean square), and 0.19 eV too low on average. The difference between two contacts on one crystal was 0.22 eV off, which is worse than the 0.17 eV of predicting none, though the difference between two semiconductors under one metal did beat that. These compounds, the ordered alloys and interface energies are unchecked. So these values are this method's, and aren't known to be a real contact's.", "properties": {}}, "notes": ["with one cell, the barrier is that of the arrangement found, and another search could give a different one", "every interface is clean and at 0 K; the search lets the outer 3 to 4 Å of each crystal mix, which for a reactive metal can take up most or all of the contact, as that may be only 11 Å thick", "the search is short and can miss the lowest arrangement, and the barriers have no image lowering or band bending", "the k-mesh is shifted to leave out the zone's centre, so states at a band's very edge aren't sampled; a negative barrier means that the Fermi level lies in the band, and its size is rough", "VASP supplied the band edges' small steps from the k-mesh to the true extrema, and the spin–orbit shift", "the comparison with measurements above has no II–VI crystal; in a separate one, electron barriers on ZnS, ZnTe and CdTe were nearly 0.4 eV too low"], "caution": "Some of these results are doubtful; see the notes after them.", "electron_barrier_eV": 1.34, "hole_barrier_eV": 0.62, "hse06_band_gap_eV": 1.96, "interface_energy_J_per_m2": 1.08, "interface_energy_with_no_reservoir_J_per_m2": 1.52, "values_are": "means over the cells", "cells_without_a_result": 0, "barrier_standard_error_eV": 0.2, "barrier_standard_error_is": "from the difference between a cell's two interfaces", "chemical_potentials_against_the_elements_eV": {"Zn": -0.57, "Te": -0.57, "Ti": -1.37, "Pt": -0.82}, "cells": [{"contact_face": "(110)", "contact_strains_percent": [5.8, 5.2], "area_angstrom2": 112.2, "formula": "Pt56Te54Ti32Zn47", "electron_barrier_eV": 1.34, "hole_barrier_eV": 0.62, "interface_energy_J_per_m2": 1.08, "rough_electron_barriers_at_the_semiconductors_upper_and_lower_faces_from_the_field_in_its_middle_eV": [1.14, 1.54], "k_mesh": [4, 2, 1], "largest_force_eV_per_angstrom": 0.093, "relaxation_settled": true, "thickest_mixed_layer_angstrom": 0.0, "contact_atoms": 88, "contact_atoms_over_3.6_angstrom_from_the_semiconductors": 55, "structure_from_the_learned_potential": {"lattice_angstrom": [[8.647, 0.0, 0.0], [0.0, 12.971, 0.0], [2.261, -4.198, 39.038]], "species": ["Pt", "Pt", "Pt", "Pt", "Pt", "Pt", "Ti", "Ti", "Pt", "Pt", "Ti", "Ti", "Ti", "Ti", "Pt", "Pt", "Ti", "Ti", "Pt", "Pt", "Pt", "Pt", "Pt", "Pt", "Te", "Te", "Te", "Te", "Te", "Te", "Zn", "Zn", "Zn", "Zn", "Zn", "Te", "Te", "Te", "Te", "Te", "Te", "Zn", "Zn", "Zn", "Zn", "Zn", "Zn", "Te", "Te", "Te", "Te", "Te", "Te", "Zn", "Zn", "Zn", "Zn", "Zn", "Zn", "Te", "Te", "Te", "Te", "Te", "Te", "Zn", "Zn", "Zn", "Zn", "Zn", "Zn", "Te", "Te", "Te", "Te", "Te", "Te", "Zn", "Zn", "Zn", "Zn", "Zn", "Zn", "Te", "Te", "Te", "Te", "Te", "Te", "Zn", "Zn", "Zn", "Zn", "Zn", "Zn", "Te", "Te", "Te", "Te", "Te", "Te", "Zn", "Zn", "Zn", "Zn", "Zn", "Zn", "Te", "Te", "Te", "Te", "Te", "Te", "Zn", "Zn", "Zn", "Zn", "Zn", "Te", "Te", "Te", "Te", "Te", "Te", "Zn", "Pt", "Pt", "Pt", "Pt", "Pt", "Pt", "Ti", "Ti", "Pt", "Pt", "Ti", "Ti", "Ti", "Ti", "Pt", "Pt", "Ti", "Ti", "Pt", "Pt", "Pt", "Pt", "Pt", "Pt", "Ti", "Ti", "Pt", "Pt", "Pt", "Pt", "Ti", "Ti", "Pt", "Pt", "Pt", "Pt", "Pt", "Pt", "Ti", "Ti", "Pt", "Pt", "Ti", "Ti", "Ti", "Ti", "Pt", "Pt", "Ti", "Ti", "Pt", "Pt", "Pt", "Pt", "Pt", "Pt", "Ti", "Ti", "Pt", "Pt", "Pt", "Pt", "Ti", "Ti"], "cartesian_positions_angstrom": [[2.76, 3.05, -17.114], [7.121, 9.555, -17.088], [4.969, 11.59, -16.834], [0.591, 11.577, -16.812], [0.706, 5.089, -16.734], [4.839, 5.103, -16.732], [2.725, 0.292, -16.362], [7.141, 6.748, -16.349], [2.876, 7.585, -16.268], [7.031, 1.005, -16.203], [0.486, 2.559, -15.697], [0.772, 9.135, -15.688], [4.968, 2.551, -15.611], [4.884, 9.185, -15.587], [7.069, 4.073, -15.315], [2.74, 10.797, -15.271], [7.1, 11.472, -15.214], [2.808, 4.953, -15.151], [0.822, 6.788, -14.642], [0.527, 0.102, -14.607], [4.943, 0.056, -14.585], [4.976, 6.808, -14.572], [2.667, 2.281, -14.414], [7.213, 8.691, -14.419], [7.308, 5.995, -13.393], [4.234, 10.821, -12.975], [8.528, 10.722, -12.94], [0.22, 2.146, -12.915], [2.867, 6.413, -12.889], [4.854, 2.084, -12.825], [5.323, 8.279, -12.529], [2.46, 2.249, -11.409], [2.141, 10.745, -11.258], [6.478, 10.897, -11.245], [6.833, 2.288, -11.034], [6.274, 8.599, -10.044], [2.27, 4.413, -10.003], [2.044, 8.526, -9.986], [2.218, 0.037, -9.956], [6.592, 4.556, -9.944], [6.553, 0.043, -9.774], [0.115, 4.317, -8.47], [4.397, 4.326, -8.467], [4.14, 8.652, -8.425], [-0.03, 8.609, -8.455], [4.31, 12.986, -8.319], [0.117, 0.0, -8.312], [4.332, 2.193, -6.864], [4.321, 6.488, -6.884], [4.318, 10.798, -6.869], [0.018, 2.183, -6.865], [-0.003, 6.478, -6.887], [8.633, 10.769, -6.885], [6.486, 10.809, -5.35], [6.486, 2.162, -5.35], [6.486, 6.486, -5.35], [2.162, 10.809, -5.35], [2.162, 2.162, -5.35], [2.162, 6.486, -5.35], [6.486, 12.971, -3.822], [6.486, 4.324, -3.822], [6.486, 8.647, -3.822], [2.162, 12.971, -3.822], [2.162, 4.324, -3.822], [2.162, 8.647, -3.822], [0.0, 8.647, -2.293], [0.0, 0.0, -2.293], [0.0, 4.324, -2.293], [4.324, 8.647, -2.293], [4.324, 0.0, -2.293], [4.324, 4.324, -2.293], [0.0, 10.809, -0.764], [0.0, 2.162, -0.764], [0.0, 6.486, -0.764], [4.324, 10.809, -0.764], [4.324, 2.162, -0.764], [4.324, 6.486, -0.764], [2.162, 6.486, 0.764], [2.162, 10.809, 0.764], [2.162, 2.162, 0.764], [6.486, 6.486, 0.764], [6.486, 10.809, 0.764], [6.486, 2.162, 0.764], [2.162, 8.647, 2.293], [2.162, 12.971, 2.293], [2.162, 4.324, 2.293], [6.486, 8.647, 2.293], [6.486, 12.971, 2.293], [6.486, 4.324, 2.293], [4.324, 4.324, 3.822], [4.324, 8.647, 3.822], [4.324, 0.0, 3.822], [8.647, 4.324, 3.822], [8.647, 8.647, 3.822], [8.647, 0.0, 3.822], [4.324, 6.486, 5.35], [4.324, 10.809, 5.35], [4.324, 2.162, 5.35], [8.647, 6.486, 5.35], [8.647, 10.809, 5.35], [8.647, 2.162, 5.35], [6.476, 2.114, 6.864], [6.486, 6.579, 6.864], [6.482, 10.687, 6.899], [2.162, 2.228, 6.865], [2.156, 6.532, 6.895], [2.163, 10.728, 6.851], [2.202, 0.002, 8.338], [2.379, 4.337, 8.426], [2.361, 8.664, 8.443], [6.444, 4.343, 8.365], [6.631, 12.922, 8.408], [6.238, 8.597, 8.552], [8.65, 8.997, 9.21], [0.088, 4.316, 9.559], [4.401, 12.828, 9.746], [0.162, -0.028, 10.004], [4.913, 4.639, 10.535], [8.07, 10.605, 11.312], [4.86, 2.038, 11.281], [2.789, 6.395, 11.36], [0.547, 2.29, 11.517], [7.879, 6.001, 11.649], [3.618, 11.003, 11.53], [5.174, 8.756, 11.91], [5.218, 6.053, 12.692], [0.644, 12.693, 12.728], [7.051, 1.782, 13.009], [7.328, 8.249, 13.082], [2.793, 1.793, 13.052], [2.924, 8.379, 13.126], [0.784, 10.021, 13.617], [4.977, 3.55, 13.603], [0.646, 4.413, 13.677], [5.173, 10.851, 13.736], [2.97, 12.382, 13.998], [2.777, 5.965, 14.06], [7.15, 12.421, 14.131], [7.278, 5.933, 14.326], [5.0, 0.963, 14.668], [0.748, 7.57, 14.825], [0.654, 1.802, 14.721], [5.093, 8.29, 14.86], [7.328, 9.906, 15.201], [7.042, 3.387, 15.195], [2.833, 3.49, 15.165], [2.9, 9.975, 15.25], [4.97, 5.502, 15.502], [0.763, 11.984, 15.481], [5.052, 11.702, 16.232], [0.776, 5.158, 16.221], [2.764, 0.854, 16.379], [7.034, 7.278, 16.518], [3.02, 7.298, 16.463], [7.296, 0.73, 16.413], [0.777, 9.482, 16.717], [4.952, 2.893, 16.653], [5.045, 9.143, 17.365], [0.703, 2.605, 17.315], [2.888, 11.18, 17.652], [7.249, 4.624, 17.593], [7.213, 11.128, 17.63], [2.896, 4.615, 17.614], [0.72, 12.801, 18.066], [5.036, 6.295, 18.093], [0.728, 7.195, 18.226], [5.026, 0.711, 18.246], [7.197, 2.19, 18.737], [2.883, 8.653, 18.746], [2.867, 2.16, 18.733], [7.209, 8.676, 18.773], [5.054, 3.638, 19.225], [0.717, 10.136, 19.256], [5.034, 11.027, 19.402], [0.724, 4.516, 19.388], [7.199, 12.698, 19.843], [2.905, 6.147, 19.83], [2.862, 12.677, 19.883], [7.196, 6.161, 19.809], [0.72, 1.713, 20.138], [5.038, 8.205, 20.147], [5.032, 1.439, 20.813], [0.723, 7.896, 20.788], [2.803, 3.533, 21.098], [7.081, 10.09, 21.041], [2.947, 10.042, 21.057], [7.371, 3.543, 21.069], [0.672, 12.102, 21.234], [5.077, 5.641, 21.271]]}, "structure_relaxed_in_r2scan": {"lattice_angstrom": [[8.647, 0.0, 0.0], [0.0, 12.971, 0.0], [2.26, -4.167, 39.01]], "species": ["Pt", "Pt", "Pt", "Pt", "Pt", "Pt", "Ti", "Ti", "Pt", "Pt", "Ti", "Ti", "Ti", "Ti", "Pt", "Pt", "Ti", "Ti", "Pt", "Pt", "Pt", "Pt", "Pt", "Pt", "Te", "Te", "Te", "Te", "Te", "Te", "Zn", "Zn", "Zn", "Zn", "Zn", "Te", "Te", "Te", "Te", "Te", "Te", "Zn", "Zn", "Zn", "Zn", "Zn", "Zn", "Te", "Te", "Te", "Te", "Te", "Te", "Zn", "Zn", "Zn", "Zn", "Zn", "Zn", "Te", "Te", "Te", "Te", "Te", "Te", "Zn", "Zn", "Zn", "Zn", "Zn", "Zn", "Te", "Te", "Te", "Te", "Te", "Te", "Zn", "Zn", "Zn", "Zn", "Zn", "Zn", "Te", "Te", "Te", "Te", "Te", "Te", "Zn", "Zn", "Zn", "Zn", "Zn", "Zn", "Te", "Te", "Te", "Te", "Te", "Te", "Zn", "Zn", "Zn", "Zn", "Zn", "Zn", "Te", "Te", "Te", "Te", "Te", "Te", "Zn", "Zn", "Zn", "Zn", "Zn", "Te", "Te", "Te", "Te", "Te", "Te", "Zn", "Pt", "Pt", "Pt", "Pt", "Pt", "Pt", "Ti", "Ti", "Pt", "Pt", "Ti", "Ti", "Ti", "Ti", "Pt", "Pt", "Ti", "Ti", "Pt", "Pt", "Pt", "Pt", "Pt", "Pt", "Ti", "Ti", "Pt", "Pt", "Pt", "Pt", "Ti", "Ti", "Pt", "Pt", "Pt", "Pt", "Pt", "Pt", "Ti", "Ti", "Pt", "Pt", "Ti", "Ti", "Ti", "Ti", "Pt", "Pt", "Ti", "Ti", "Pt", "Pt", "Pt", "Pt", "Pt", "Pt", "Ti", "Ti", "Pt", "Pt", "Pt", "Pt", "Ti", "Ti"], "cartesian_positions_angstrom": [[2.762, 3.025, -17.116], [7.116, 9.532, -17.107], [4.918, 11.538, -16.835], [0.587, 11.531, -16.804], [0.698, 5.09, -16.729], [4.841, 5.097, -16.73], [2.726, 0.3, -16.329], [7.138, 6.74, -16.361], [2.849, 7.563, -16.289], [7.029, 0.98, -16.236], [0.441, 2.596, -15.685], [0.768, 9.128, -15.694], [5.012, 2.586, -15.624], [4.889, 9.163, -15.623], [7.069, 4.153, -15.322], [2.727, 10.735, -15.264], [7.095, 11.456, -15.211], [2.806, 4.94, -15.167], [0.827, 6.792, -14.653], [0.531, 0.112, -14.64], [4.912, 0.048, -14.606], [4.937, 6.791, -14.6], [2.666, 2.353, -14.423], [7.181, 8.676, -14.456], [7.298, 6.059, -13.385], [4.231, 10.863, -12.98], [8.551, 10.692, -12.965], [0.253, 2.127, -12.925], [2.857, 6.37, -12.903], [4.85, 2.049, -12.842], [5.327, 8.303, -12.585], [2.484, 2.254, -11.394], [2.156, 10.767, -11.224], [6.51, 10.896, -11.242], [6.841, 2.282, -11.028], [6.27, 8.583, -10.069], [2.272, 4.412, -9.981], [2.042, 8.518, -10.01], [2.216, 0.046, -9.916], [6.588, 4.548, -9.937], [6.558, 0.038, -9.771], [0.102, 4.314, -8.47], [4.405, 4.323, -8.46], [4.139, 8.659, -8.447], [-0.017, 8.622, -8.458], [4.317, 12.984, -8.307], [0.111, 0.004, -8.293], [4.332, 2.195, -6.857], [4.323, 6.496, -6.887], [4.317, 10.789, -6.868], [0.018, 2.192, -6.854], [-0.003, 6.481, -6.89], [8.634, 10.768, -6.879], [6.486, 10.809, -5.35], [6.486, 2.162, -5.35], [6.486, 6.486, -5.35], [2.162, 10.809, -5.35], [2.162, 2.162, -5.35], [2.162, 6.486, -5.35], [6.486, 12.971, -3.822], [6.486, 4.324, -3.822], [6.486, 8.647, -3.822], [2.162, 12.971, -3.822], [2.162, 4.324, -3.822], [2.162, 8.647, -3.822], [0.0, 8.647, -2.293], [0.0, 0.0, -2.293], [0.0, 4.324, -2.293], [4.324, 8.647, -2.293], [4.324, 0.0, -2.293], [4.324, 4.324, -2.293], [0.0, 10.809, -0.764], [0.0, 2.162, -0.764], [0.0, 6.486, -0.764], [4.324, 10.809, -0.764], [4.324, 2.162, -0.764], [4.324, 6.486, -0.764], [2.162, 6.486, 0.764], [2.162, 10.809, 0.764], [2.162, 2.162, 0.764], [6.486, 6.486, 0.764], [6.486, 10.809, 0.764], [6.486, 2.162, 0.764], [2.162, 8.647, 2.293], [2.162, 12.971, 2.293], [2.162, 4.324, 2.293], [6.486, 8.647, 2.293], [6.486, 12.971, 2.293], [6.486, 4.324, 2.293], [4.324, 4.324, 3.822], [4.324, 8.647, 3.822], [4.324, 0.0, 3.822], [8.647, 4.324, 3.822], [8.647, 8.647, 3.822], [8.647, 0.0, 3.822], [4.324, 6.486, 5.35], [4.324, 10.809, 5.35], [4.324, 2.162, 5.35], [8.647, 6.486, 5.35], [8.647, 10.809, 5.35], [8.647, 2.162, 5.35], [6.474, 2.086, 6.865], [6.487, 6.584, 6.86], [6.482, 10.683, 6.899], [2.155, 2.23, 6.872], [2.152, 6.523, 6.899], [2.158, 10.73, 6.845], [2.184, -0.004, 8.348], [2.381, 4.329, 8.446], [2.355, 8.666, 8.425], [6.43, 4.329, 8.35], [6.638, 12.906, 8.425], [6.226, 8.594, 8.546], [8.648, 8.974, 9.231], [0.074, 4.314, 9.528], [4.39, 12.815, 9.749], [0.172, -0.06, 10.056], [5.006, 4.634, 10.573], [8.029, 10.576, 11.328], [4.903, 2.024, 11.298], [2.916, 6.479, 11.33], [0.592, 2.252, 11.602], [7.886, 5.977, 11.662], [3.578, 10.995, 11.577], [5.214, 8.737, 11.907], [5.26, 6.019, 12.733], [0.616, 12.675, 12.744], [7.044, 1.776, 13.039], [7.356, 8.242, 13.11], [2.841, 1.802, 13.062], [2.948, 8.431, 13.114], [0.802, 10.035, 13.624], [4.98, 3.573, 13.608], [0.635, 4.391, 13.696], [5.181, 10.868, 13.747], [2.958, 12.397, 14.043], [2.74, 5.974, 14.031], [7.126, 12.429, 14.162], [7.31, 5.913, 14.361], [4.989, 1.006, 14.718], [0.773, 7.584, 14.837], [0.649, 1.804, 14.73], [5.098, 8.25, 14.842], [7.341, 9.926, 15.182], [7.063, 3.384, 15.181], [2.849, 3.492, 15.14], [2.941, 9.996, 15.263], [4.954, 5.522, 15.503], [0.752, 12.004, 15.494], [5.023, 11.75, 16.276], [0.795, 5.193, 16.279], [2.732, 0.837, 16.436], [7.036, 7.268, 16.526], [3.017, 7.31, 16.486], [7.286, 0.736, 16.443], [0.801, 9.478, 16.702], [4.968, 2.892, 16.654], [5.037, 9.154, 17.338], [0.682, 2.626, 17.292], [2.849, 11.166, 17.667], [7.181, 4.612, 17.581], [7.234, 11.117, 17.628], [2.961, 4.599, 17.597], [0.707, 12.815, 18.063], [5.047, 6.307, 18.09], [0.72, 7.233, 18.208], [5.023, 0.726, 18.224], [7.208, 2.198, 18.738], [2.905, 8.664, 18.754], [2.843, 2.17, 18.723], [7.19, 8.704, 18.756], [5.057, 3.641, 19.231], [0.715, 10.128, 19.256], [5.029, 11.026, 19.393], [0.726, 4.518, 19.367], [7.144, 12.706, 19.832], [2.876, 6.183, 19.777], [2.915, 12.7, 19.879], [7.242, 6.187, 19.773], [0.71, 1.7, 20.137], [5.051, 8.206, 20.165], [5.027, 1.455, 20.797], [0.703, 7.919, 20.797], [2.772, 3.572, 21.022], [7.083, 10.081, 21.029], [2.96, 10.038, 21.045], [7.363, 3.587, 21.022], [0.67, 12.094, 21.169], [5.083, 5.624, 21.207]]}}], "notes_on_the_results": {"notes": ["in cell 1 the two interfaces together are rich in the semiconductor's anions, as the search could choose among a face's endings and add atoms; a real contact with fewer to draw on could have another barrier", "the search could add or remove atoms at the chemical potentials given, as if from a reservoir, and the interface energy includes what that gained; had the two crystals been their only source, with pure elements left over, the same cells would give 1.52 J/m², or less if those elements reacted in turn", "the calculated gap is 0.2 to 0.4 eV narrower than the measured one"]}, "run_times": ["structure search with the learned potential PET-MAD (189 atoms): 912 s on 16 vCPUs (AMD EPYC).", "r²SCAN relaxation in our DFT code (189 atoms): 178 s on 60 vCPUs (Intel Xeon).", "r²SCAN single point in our DFT code (189 atoms): 657 s on 60 vCPUs (AMD EPYC)."]}